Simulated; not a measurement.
{"formula": "RbNa2Np2O7", "space_group": "P-1", "property": "Mössbauer parameters", "of": {"nucleus": "237Np"}, "method": {"name": "r²SCAN", "program": "dft", "known_error": "In our tests its isomer shifts missed 6 measured ones by 6 mm/s on average, of a range of 92."}, "notes": ["The parameters are for atoms at rest. They are calculated with harder PAW data than usual. Velocities are for the γ ray of 59.54 keV. They are calculated without the U, on the structure and in the magnetic order that r²SCAN+U gave. The coupling is eQVzz, for the ground level's tabulated quadrupole moment Q of +3886 mb (Stone, IAEA, INDC(NDS)-0833, 2021). A site's number counts its element's sites in the structure's order.", "The isomer shift is against NpAl₂, from the density at the nucleus by a straight line that is fitted to the measured shifts of 6 sites. So few sites, of which only one is in a metal, make the known error itself unsure. The one of Np(VI) was missed by 16 mm/s when it was left out of the fit. We haven't compared this nucleus's calculated couplings with measured ones.", "Spin–orbit coupling is left out, which can move the gradients at and beside Np. In our tests it moved some heavy elements' by next to nothing, and Bi's in Bi₂Se₃ by over half.", "The gradients are those of the magnetic state, whose order, uneven filling of the orbitals or slight distortion can give a site a gradient or an asymmetry that the structure's symmetry forbids.", "The line was fitted to shifts from −57 to +35 mm/s, so one outside that range may be further off.", "The remaining notes are on the crystal's structure and ground state.", "The ground state's moments on neptunium are the spins alone, without the orbital moments that spin–orbit coupling brings. The real moments on neptunium, and their order, may be quite different, or they may vanish.", "With spin–orbit coupling a gap in r²SCAN+U is usually too narrow, so it needn't be nearer the real one than the gap without.", "r²SCAN+U can choose the wrong magnetic order, or give one to a crystal that really has none.", "With a U, an order of the f orbitals can distort a crystal far more than it really does."], "caution": "The crystal's structure or ground state is in some doubt; see the notes after the results.", "values": {"sites": {"Np1": {"isomer_shift_mm_per_s": -59, "quadrupole_coupling_mm_per_s": null}, "Np2": {"isomer_shift_mm_per_s": -33, "quadrupole_coupling_mm_per_s": null}}, "mean_isomer_shift_mm_per_s": -46}, "structure": {"cell": {"a": 6.128, "b": 6.133, "c": 10.179, "alpha": 89.78, "beta": 72.71, "gamma": 89.94}, "sites": [["Rb", "2i", 0.2497, 0.2498, 0.0001], ["Na", "2i", 0.2464, 0.0001, 0.4995], ["Na", "2i", 0.2469, 0.4996, 0.4994], ["Np", "2i", 0.1383, 0.7501, 0.2232], ["Np", "2i", 0.3598, 0.7499, 0.7802], ["O", "2i", 0.0353, 0.7501, 0.4282], ["O", "2i", 0.0968, 0.4856, 0.7793], ["O", "2i", 0.099, 0.0116, 0.7798], ["O", "2i", 0.2571, 0.7509, 0.9852], ["O", "2i", 0.3754, 0.9861, 0.2215], ["O", "2i", 0.3776, 0.5117, 0.2222], ["O", "2i", 0.4596, 0.749, 0.5817]], "relaxed_in": "r²SCAN+U (U = 1 eV on Np)", "starting_structure": "a calculated one from the Alexandria database"}, "ground_state": {"method": "r²SCAN+U", "program": "dft", "energy_above_hull_meV_per_atom": 50, "magnetic_order": "antiferromagnetic", "kind_of_order_is_decided_in_this_method": false}, "notes_on_the_results": {"notes": ["At Np1 the calculation gives a quadrupole coupling eQVzz of +25.92 mm/s, from Vzz = +13.2 towards a neighbouring O and η = 0.26, with Vzz in 10²¹ V/m².", "At Np2 the calculation gives a quadrupole coupling eQVzz of +39.54 mm/s, from Vzz = +20.2 towards a neighbouring O and η = 0.27, with Vzz in 10²¹ V/m².", "No quadrupole coupling is given as a value, since the f shell may be partly filled, and this calculation can't be relied on for which of its orbitals are filled.", "No hyperfine field is given, since at Np it usually comes mostly from the 5f electrons' orbital moment, which needs spin–orbit coupling.", "The remaining notes are on the crystal's structure and ground state.", "The crystal's structure is within 0.1 Å of space group Cmcm.", "The crystal's relaxation began in space group I4/mmm with 12 atoms in the primitive cell, and didn't keep that symmetry.", "The magnetic order is undecided, since the lowest states are too close to rank with confidence.", "The gap depends on the order: in r²SCAN+U and on the same k-points, another state, with a net moment of 1.0 μB per formula unit, has a gap that is 0.09 eV wider.", "The electrons with a U may settle in several states, and this is the lowest that a search found in this cell."]}, "run_times": {"this_property": ["r²SCAN single point, 2 runs (24 atoms, spin-polarised): 56 s (24 k-points) and 3.1 min (96 k-points) on 16 vCPUs (Intel Xeon).", "r²SCAN single point with electric field gradients (24 atoms, 96 k-points, spin-polarised, 800 eV cutoff): 9.8 min on 16 vCPUs (Intel Xeon).", "Together these used 3.7 vCPU-hours."]}}